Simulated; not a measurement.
{"formula": "Mo5Sb4", "space_group": "I4/m", "property": "orbital make-up of the electronic states", "method": {"name": "r²SCAN, with Löwdin's projections of the states", "program": "our DFT code", "known_error": "In our tests on 61 crystals, our DFT code and VASP agreed within 0.05 eV on a centre and 1 point on a share nine times in ten, but another choice of orbitals often changes a share by 10 to 60% of itself, and typically moves a centre by 0.1 eV, or by 0.3 for an early metal's d and 0.7 for a metal's p."}, "notes": ["Our DFT code projects the states on free atoms' orbitals, made orthogonal by Löwdin's method, and our own script averages over energy, so counts and shares are approximate.", "A shell's centre is the mean energy of the middle 80% of its filled states, over all its element's atoms, and its marks are the means around their 10% and 90% points. Its count includes its share of the bonds, so a formally empty shell has one too.", "Energies are from the Fermi level, and states are counted down to −17 eV. A shell may have gaps between its marks, so its centre is a mean and needn't be a level. Weight in a distant band can pull a mark far out, and the centre too.", "Densities of states are of both spins, and are converged to about 5%, except beside narrow peaks and in dips. Those at the Fermi level are averaged over about 0.1 eV, so beside a steep edge they take in its tail.", "The rest of the states lies in shells that aren't named, such as most elements' outer s, or in no orbital, as between the atoms. Most metals' empty p shells aren't projected on, so their neighbours' counts and shares take in part of that weight.", "These states are calculated without spin–orbit coupling, which would split Sb 5p."], "values": {"filled_shells": {"Mo 4d": {"electrons_per_atom": 5.5, "centre_eV": -2.69, "lower_mark_eV": -5.6, "upper_mark_eV": -0.7}, "Sb 5s": {"electrons_per_atom": 1.5, "centre_eV": -10.27, "lower_mark_eV": -11.6, "upper_mark_eV": -5.7}, "Sb 5p": {"electrons_per_atom": 3.2, "centre_eV": -4.02, "lower_mark_eV": -6.2, "upper_mark_eV": -2.0}}, "states_at_the_fermi_level_per_eV_per_atom": 0.56, "mean_states_per_eV_per_atom_in_ranges_from_the_fermi_level": {"−1.5 to 0 eV": 0.51, "−0.3 to 0 eV": 0.52, "0 to 0.3 eV": 0.57, "0 to 1.5 eV": 0.89}, "shares_at_the_fermi_level_percent": {"Mo 4d": 86, "Sb 5p": 9, "Sb 5s": 2, "the rest": 4}, "states_at_the_fermi_level_per_eV_per_atom_of_its_element": {"Mo 4d": 0.87, "Sb 5s": 0.019, "Sb 5p": 0.11}}, "structure": {"cell": {"a": 10.153, "c": 3.458}, "sites": [["Mo", "2a", 0, 0, 0], ["Mo", "8h", 0.3088, 0.3852, 0], ["Sb", "8h", 0.0625, 0.289, 0]], "relaxed_in": "r²SCAN", "starting_structure": "a calculated one from the Alexandria database"}, "ground_state": {"method": "r²SCAN", "program": "our DFT code", "energy_above_hull_meV_per_atom": 55, "magnetic_order": "none"}, "notes_on_the_results": {"notes": ["Within 1.5 eV of the Fermi level the density of states, per eV and atom and averaged over about 0.1 eV, is highest (1.18) at +1.15 eV. Within 1.5 eV of the Fermi level it is lowest (0.36) at −1.15 eV."]}, "run_times": {"this_property": ["Our DFT code, r²SCAN single point with density of states (9 atoms, 11×11×11 k-mesh, 20×20×20 k-mesh for the density of states): 78 s on 16 vCPUs (AMD EPYC)."]}}